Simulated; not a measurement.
{"formula": "YMg3Cu", "space_group": "Cmmm", "property": "electric field gradients and quadrupole couplings", "method": {"name": "r²SCAN", "program": "dft", "known_error": "In our tests on 74 crystals, 83 quadrupole couplings of various elements lay typically 10% from the measured ones, and within 25% four times in five, though small ones can be far off."}, "notes": ["The gradients are for atoms at rest. Vzz is the tensor's principal value of largest size. A coupling is the size of eQVzz/h, for the isotope's tabulated quadrupole moment Q (Stone, IAEA, INDC(NDS)-0833, 2021). A site's number counts its element's sites in the structure's order."], "caution": "Some of these results are doubtful; see the notes after them.", "values": {"sites": {"Y": {"Vzz_1e21_V_per_m2": 1.32, "asymmetry": 0.27}, "Mg1": {"Vzz_1e21_V_per_m2": -1.1, "asymmetry": 0.53, "isotope": "25Mg", "quadrupole_coupling_size_MHz": 5.29, "highest_NQR_line_MHz": 1.51}, "Mg2": {"Vzz_1e21_V_per_m2": 1.49, "asymmetry": 0.68, "isotope": "25Mg", "quadrupole_coupling_size_MHz": 7.15, "highest_NQR_line_MHz": 2.0}, "Mg3": {"Vzz_1e21_V_per_m2": 0.47, "asymmetry": 0.56, "isotope": "25Mg", "quadrupole_coupling_size_MHz": 2.24, "highest_NQR_line_MHz": 0.639}, "Cu": {"Vzz_1e21_V_per_m2": 1.35, "asymmetry": 0.84, "Vzz_axis": "along b", "isotope": "63Cu", "quadrupole_coupling_size_MHz": 7.18, "highest_NQR_line_MHz": 3.99}}}, "structure": {"cell": {"a": 8.252, "b": 12.167, "c": 4.342}, "sites": [["Y", "4i", 0, 0.2928, 0], ["Mg", "2a", 0, 0, 0], ["Mg", "2c", 0.5, 0, 0.5], ["Mg", "8q", 0.1957, 0.128, 0.5], ["Cu", "4g", 0.3151, 0, 0]], "relaxed_in": "r²SCAN", "starting_structure": "a calculated one from the Alexandria database"}, "ground_state": {"method": "r²SCAN", "program": "dft", "energy_above_hull_meV_per_atom": 22, "magnetic_order": "none"}, "notes_on_the_results": {"notes": ["By Löwdin's projections, Cu's d orbitals hold 9.81 electrons, and dxy + dx²−y² − (dxz + dyz)/2 − dz² is +0.02, with z along the axis of Vzz. These counts move charge from anions to cations, so they compare only between sites with like neighbours, and to about 0.03 electron. A positive imbalance makes Vzz more positive, but uneven p orbitals, which aren't counted, often outweigh it.", "At Y, Mg1, Mg2 and Mg3, a coarser mesh of k-points may change the gradient by up to a quarter, or by 0.04 × 10²¹ V/m² where it is small.", "Where the asymmetry is near 1, Vzz's sign and axis say little."]}, "run_times": {"this_property": ["r²SCAN single point with electric field gradients, 2 runs (10 atoms): 11 s (864 k-points) and 26 s (1,920 k-points) on 16 vCPUs (AMD EPYC).", "r²SCAN single point (10 atoms, 384 k-points): 33 s on 4 vCPUs (AMD EPYC).", "Together these used 12 vCPU-minutes."]}}